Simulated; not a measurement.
{"formula": "NiNpMoO6", "space_group": "P-31c", "property": "relaxed structure and formation energy", "method": {"name": "r²SCAN+U (U = 2.4 eV on Ni and 2.7 eV on Mo)", "program": "dft", "known_error": "On oxides and halides with a U in our tests, it missed measured formation enthalpies by 0.03 eV per atom and volumes by 1% on average."}, "notes": ["A learned potential took the relaxation's first steps, and DFT finished it. No distortion of lower symmetry was looked for, except any that an order of spins or orbitals brings, so the crystal may be unstable against one.", "The values with spin–orbit coupling rest on a further run, with no atom moved and the spins started along c. All the others leave it out. With Pa to Cm we haven't tested the coupling's effect on the formation energy against measurement, and it can differ much between functionals and between programs.", "The hull is built from a list of measured and predicted phases of these elements, in the same method. Most of those were relaxed by a learned potential and then loosely by DFT, which in a few left the potential's cell as it was.", "The energies of the metals with a U, and of O₂, F₂ and Cl₂, each have a shift that is fitted to measured formation enthalpies.", "Through its 6 O, Ni shares edges with 3 Np, and corners with 6 Mo. Through its 6 O, Np shares edges with 3 Ni, and corners with 6 Mo. Through its 6 O, Mo shares corners with 6 Ni and 6 Np.", "The formation energy is relative to Ni's fitted energy, α-Np, Mo's fitted energy and O₂'s fitted energy.", "Our list of phases has no other structure of this formula, so none was compared.", "A partly filled 5f shell has several states in r²SCAN, and a calculation can end in one that is up to 0.1 eV per atom above the lowest, with another gap and another ranking of the magnetic orders.", "The moments on neptunium are the spins alone, without the orbital moment, which opposes the spin and is usually as large or larger. The real moments on neptunium, and their order, may be quite different, or they may vanish.", "Neptunium has no stable isotope, so this crystal is radioactive.", "r²SCAN+U can choose the wrong magnetic order, or give one to a crystal that really has none."], "caution": "Some of these results are doubtful; see the notes after them.", "structure": {"cell": {"a": 5.14, "c": 9.142}, "sites": [["Ni", "2c", "1/3", "2/3", 0.25], ["Np", "2d", "2/3", "1/3", 0.25], ["Mo", "2b", 0, 0, 0], ["O", "12i", -0.003, 0.3224, 0.6271]], "relaxed_in": "r²SCAN+U (U = 2.4 eV on Ni and 2.7 eV on Mo)", "before_relaxation": {"source": "a calculated one from the Alexandria database", "space_group": "P-31c", "cell": {"a": 5.207, "c": 9.29}, "sites": [["Ni", "2c", "1/3", "2/3", 0.25], ["Np", "2d", "2/3", "1/3", 0.25], ["Mo", "2b", 0, 0, 0], ["O", "12i", 0.0006, 0.3265, 0.6283]]}}, "values": {"formation_energy_eV_per_atom": -2.3, "energy_above_hull_meV_per_atom": 125, "band_gap_eV": 0.77, "gap_is_direct": false, "least_direct_gap_eV": 0.9, "density_g_per_cm3": 7.74, "volume_Å3_per_atom": 11.62, "magnetic_order": "ferrimagnetic", "kind_of_order_is_decided_in_this_method": true, "net_moment_μB_per_formula_unit": 1.0, "formation_energy_with_spin_orbit_eV_per_atom": -2.329, "band_gap_with_spin_orbit_eV": 0.76, "dimensions_of_bonding": 3, "is_polar": false, "nearest_neighbours_Å": {"Mo–O": 2.03, "Ni–O": 2.06, "Np–O": 2.08}, "neighbours": {"Ni": "6 O at 2.06 Å [NiO₆ octahedron, angles 85 to 93°]", "Np": "6 O at 2.08 Å [NpO₆ octahedron, angles 85 to 94°]", "Mo": "6 O at 2.03 Å [MoO₆ octahedron]", "O": "1 Mo at 2.03 Å, 1 Ni at 2.06 Å and 1 Np at 2.08 Å"}, "shortest_distances_of_other_pairs_Å": {"Ni–Np": 2.97, "Ni–Mo": 3.75, "Np–Mo": 3.75}, "lowest_mixture_of_other_formulas": [{"formula": "NiMoO4", "space_group": "P2/c", "share_of_atoms": 0.667, "formation_energy_eV_per_atom": -1.743, "structure_is_from": "the Materials Project"}, {"formula": "NpO2", "space_group": "Fm-3m", "share_of_atoms": 0.333, "formation_energy_eV_per_atom": -3.787, "structure_is_from": "the Materials Project"}], "energy_above_that_mixture_meV_per_atom": 125}, "notes_on_the_results": {"notes": ["Occupations of the d shells' natural orbitals, out of 1 for each spin, with U = 2.7 eV on Mo and 2.4 eV on Ni: Ni, majority 0.99 × 5 and minority 0.98 × 3, 0.18 × 2; Mo, majority 0.92 × 2, 0.35 × 2, 0.29 and minority 0.33 × 2, 0.20, 0.15 × 2.", "The electrons with a U may settle in several states, and this is the lowest that a search found in this cell.", "The band gap is indirect, from M to a point near k = (0.33, 0.33, 0.41). Both edges of the gap belong to the majority spin. The least direct gap within one spin lies at a point near k = (0.42, 0.16, 0.11). r²SCAN puts the filled 5f levels of neptunium too high and the empty ones too low, so the real gap may be much wider than r²SCAN's, as it was by 1.5 to 2 eV in our tests of three dioxides. Here k is in the reciprocal axes of the conventional cell."]}, "run_times": {"relaxation_and_ground_state": ["The learned potential PET-OMat, first guess at the structure, which DFT may not use (18 atoms): 8 s on 4 vCPUs (Intel Xeon).", "r²SCAN+U single point, 15 runs (18 atoms): from 24 s (32 k-points, spin-polarised, light settings) to 1.8 min (144 k-points, spin-polarised, light settings) on 4 vCPUs (Intel Xeon), summing to 18 min.", "r²SCAN+U single point, 37 runs (spin-polarised): from 13 s (18 atoms, 144 k-points, light settings) to 2.8 min (36 atoms, 72 k-points, light settings) on 16 vCPUs, summing to 36 min.", "r²SCAN+U search for the lowest filling of the orbitals, 2 runs (18 atoms, 18 k-points, spin-polarised, light settings): 21 s to 3.3 min each on 4 vCPUs (Intel Xeon).", "r²SCAN+U relaxation, 2 runs (18 atoms, 144 k-points, spin-polarised): 57 s (5 steps) and 62 s (4 steps) on 16 vCPUs (Intel Xeon).", "r²SCAN+U single point with band energies, 4 runs (18 atoms, spin-polarised): from 23 s (256 k-points, bands at 30 k-points) to 36 s (256 k-points, bands at 74 k-points) on 16 vCPUs, summing to 1.9 min.", "r²SCAN+U+SOC single point with band energies (18 atoms, 75 k-points, bands at 19 k-points): 2.7 min on 16 vCPUs (Intel Xeon).", "Together these used 13 vCPU-hours."]}}